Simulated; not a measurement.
{"step": "CHC(C)C(CH3)CO* → CCC(CH3)CO* + CH*", "face": "Ru(10-15)", "about": "Part of a network of reactions for the thermal atomic layer deposition of Ru on itself. The slab was cut from the crystal at rev-vdW-DF2's lattice (a = 2.711, c = 4.276 Å), and is 7.2 Å thick, with its lowest 50% of atoms held. It has narrow (0001) terraces, between steps of both close-packed sorts. In rev-vdW-DF2's tests of this slab with Cl, CO and an adatom, a finer k-mesh than the energies' moved an energy of adsorption by up to 0.01 eV (0.6%), a wider cell (where the site was the same) by 0.01 eV (0.6%), and more held layers by 0.13 eV (7.0%), where the percentages are of those energies' mean size.", "method": "Plane-wave PAW DFT in our DFT code. rev-vdW-DF2 made the structures and vibrations, from starts that learned potentials proposed, and r²SCAN+rVV10, optB88-vdW and RPBE are single points on those structures. optB88-vdW is close kin to rev-vdW-DF2, so their agreement shows little, and RPBE has no dispersion, so it binds large fragments too weakly. A star marks what is adsorbed. Each fragment is alone in its cell on a clean face, where a film that grows is crowded and rough. Energies are electronic, with no zero-point energy unless they say so. The slab is Ru80, with its lowest 40 atoms held, in a cell of 1.35 nm² by 25 Å, with a dipole correction. Its k-mesh is 2×2 shifted for structures and 3×3 for energies, which are extrapolated from a Gaussian smearing of 0.2 eV. Each energy had a search for lower electronic states. rev-vdW-DF2's also tested for a magnet, and the other methods have spin only where it found one. Wavenumbers are with the slab held still, so by the reduced mass the stretch of a bond to one of its atoms is too low, by up to about half where that atom is much the lighter. Reactants and products are each at their lowest found, and apart, from runs that aren't among those timed here. Atoms count as bonded within 1.22 times the sum of their covalent radii plus 0.1 Å, and hollows of different stacking aren't told apart.", "search": "The learned potential PET-MAD began 18 scans and 40 guesses with the bonds half made, and refined the lowest, which it also tried at 24 other places. Another learned potential climbed from 32 copies of the lowest tops. DFT tried 2 of the lowest paths, and a lower one may exist. Moves between sites and conformers are taken to be faster than the step. One calculator jumped between all these structures, which is the likely cause of any warning on its trajectory's energy.", "known_errors": ["Against 15 barriers of small molecules on Ru, Rh, Ir and NiAl, derived from measurements (three are those of functionals that match molecular beams, one of them RPBE), the mean absolute error was 0.41 eV (46% of the mean size) in rev-vdW-DF2, 0.50 (55%) in r²SCAN+rVV10, 0.35 (39%) in optB88-vdW and 0.16 (18%) in RPBE. On average rev-vdW-DF2 put the 7 from the gas 0.56 eV (77%) too low, the 5 splittings on the surface 0.29 eV (31%) too low and the 3 recombinations 0.28 eV (22%) too high. In rev-vdW-DF2, 29 differences between them of over 0.2 eV (0.87 on average) were 58% off, and 86% had the right sign. So rev-vdW-DF2 missed our pass mark (0.2 eV and 25%, with differences under 50% off and 85% right in sign). RPBE met it. Trends between faces are barely tested. No measured case had a halogen, a precursor or a large ligand, or was on Mo or a silicide.", "A random 162 steps were searched again on PET-MAD alone, about three times as hard and from another seed. In rev-vdW-DF2 its top was over 0.1 eV lower (about 14% of a typical barrier) in 24, and that much higher in 11. Only 10 of the lower ones were converged saddles that lead to the products, and those were at most 0.5 eV lower.", "As a test of the program alone, VASP made r²SCAN+rVV10 single points on the same structures for 1099 steps of smaller fragments without spin. Its barriers differed from our DFT code's by a mean 0.004 eV (0.6% of their mean size), and by at most 0.03."], "outcome": "The top is a saddle that was converged on DFT's forces, with a negative curvature along its mode. DFT relaxations from its two sides gave the structures before and after it. Those could stop at 0.05 eV/Å, so either may be a shelf and no true minimum.", "top_above_the_reactants_eV": {"rev-vdW-DF2": 1.23, "r²SCAN+rVV10": 1.29, "optB88-vdW": 1.39, "RPBE": 1.53, "range": "0.30 eV, 22% of their mean size (0.16 eV without RPBE)"}, "reaction_energy_eV": {"rev-vdW-DF2": -0.32, "r²SCAN+rVV10": -0.46, "optB88-vdW": -0.12, "RPBE": 0.0, "range": "0.46 eV, 204% of their mean size (0.34 eV without RPBE)", "signs": "too near zero to tell"}, "rates": {"about": "By transition-state theory, at kT/h over the highest in free energy of the top and the two sides, with no tunnelling, diffusion or count of equivalent paths. Where two fragments meet, a constant is per site, and is to be multiplied by both coverages. The adsorbate's atoms vibrate harmonically on a rigid slab, with imaginary modes and those under 50 cm⁻¹ raised to that, which understates the entropy of what is loosely bound.", "°C": [200, 300, 400], "forward": {"rev-vdW-DF2_zero_point_change_to_the_top_eV": -0.11, "rev-vdW-DF2_prefactor_over_the_top_at_300_°C_per_s": "1.3e+12", "log10_rate_constant_per_s": {"rev-vdW-DF2": [0.1, 2.3, 3.8], "r²SCAN+rVV10": [-0.5, 1.8, 3.3], "optB88-vdW": [-1.6, 0.9, 2.6], "RPBE": [-3.1, -0.4, 1.5], "range": [3.2, 2.7, 2.3], "range_without_RPBE": [1.7, 1.4, 1.2]}}, "backward": {"rev-vdW-DF2_zero_point_change_to_the_top_eV": 0.0, "rev-vdW-DF2_prefactor_over_the_top_at_300_°C_per_s": "1.7e+12", "log10_rate_constant_per_s": {"rev-vdW-DF2": [-4.3, -1.4, 0.6], "r²SCAN+rVV10": [-6.4, -3.1, -0.9], "optB88-vdW": [-3.8, -1.0, 0.9], "RPBE": [-4.1, -1.3, 0.7], "range": [2.6, 2.1, 1.8], "range_without_RPBE": [2.6, 2.1, 1.8]}}}, "in_rev-vdW-DF2": {"apart": {"CHC(C)C(CH3)CO*": "C to 3 Ru; C to 2 Ru; C to 1 Ru; O to 1 Ru", "CH*": "C to 4 Ru", "CCC(CH3)CO*": "C to 4 Ru; C to 2 Ru; C to 1 Ru; C to 3 Ru; O to 1 Ru"}, "along_the_path": {"before": {"eV_against_the_top_on_the_structures_mesh": -0.39, "parting_C2–C3_Å": 1.49, "bonded": "C to 3 Ru (×2); C to 1 Ru (×2); C to 2 Ru; O to 1 Ru"}, "top": {"eV_against_the_top_on_the_structures_mesh": 0.0, "parting_C2–C3_Å": 1.8, "bonded": "C to 3 Ru (×3); C to 2 Ru; C to 1 Ru; O to 1 Ru"}, "after": {"eV_against_the_top_on_the_structures_mesh": -1.22, "parting_C2–C3_Å": 2.67, "bonded": "C to 3 Ru (×3); C to 2 Ru; C to 1 Ru; O to 1 Ru"}}, "at_the_top": {"bonds_to_the_slab_Å": {"C1–Ru(s)": [2.0, 2.09, 2.15], "C2–Ru(s)": [2.29, 2.3], "C3–Ru(s)": [1.98, 2.09, 2.39], "C5–Ru(s)": [2.23], "C10–Ru(s)": [2.05, 2.29, 2.4], "O11–Ru(s)": [2.07]}, "own_bonds_Å": {"C1–C2": 1.46, "C2–C3": 1.8, "C2–C5": 1.45, "C5–C6": 1.5, "C5–C10": 1.45, "C10–O11": 1.3}, "bader_charge_e": -1.53, "bader_charges_e": {"C1": -0.48, "C2": -0.18, "C3": -0.43, "C5": -0.06, "C6": 0.03, "C10": 0.47, "O11": -1.02}, "work_function_eV": {"clean": 4.87, "with_it": 4.77}, "d_band_centre_of_the_bonded_atoms_when_clean_eV": -1.43, "largest_move_of_a_slab_atom_Å": 0.18, "wavenumbers_cm-1": "417i 135 152 158 208 246 287 334 354 372 419 448 479 533 592 615 636 714 816 883 942 994 1064 1193 1281 1326 1341 1389 1414 2863 2949 2993 3006", "structure_Å": "C1 0.00 0.00 0.46; C2 -1.39 -0.30 0.79; C3 -2.90 0.67 0.94; H4 -2.87 1.04 1.98; C5 -1.77 -1.57 1.38; C6 -0.87 -2.38 2.27; H7 0.18 -2.34 1.91; H8 -1.20 -3.43 2.29; H9 -0.89 -1.98 3.30; C10 -3.19 -1.86 1.27; O11 -3.73 -2.90 1.83; Ru(s) 0.07 -0.15 -1.63; Ru(s) 1.38 1.39 0.05; Ru(s) 1.66 -1.32 0.05; Ru(s) -2.27 0.97 -0.90; Ru(s) -2.00 -1.83 -0.82; Ru(s) -4.53 2.07 -0.11; Ru(s) -4.26 -0.64 0.03; Ru(s) -4.12 -3.40 -0.14"}}, "run_times": ["a search for a fragment's poses with the learned potential PET-MAD (91 atoms): 1,078 s on 16 vCPUs (Intel Xeon).", "a search for a step's saddles with the learned potential PET-MAD (91 atoms): 1,137 s on 16 vCPUs (AMD EPYC).", "rev-vdW-DF2 search for a saddle and its ends in our DFT code, with the learned potential PET-MAD choosing the steps, 2 runs (91 atoms): 995 to 1,644 s each on 16 vCPUs (Intel Xeon).", "rev-vdW-DF2 relaxation of a slab in our DFT code (80 atoms): 45 s on 16 vCPUs (AMD EPYC).", "rev-vdW-DF2 single point on a slab in our DFT code, with a search for lower electronic states, 3 runs (80 to 91 atoms): 31 to 485 s each on 16 vCPUs (AMD EPYC).", "r²SCAN+rVV10 single point on a slab in our DFT code, with a search for lower electronic states, 2 runs (80 to 91 atoms): 170 to 690 s each on 16 vCPUs (AMD EPYC, Intel Xeon).", "optB88-vdW single point on a slab in our DFT code, with a search for lower electronic states, 2 runs (80 to 91 atoms): 45 to 77 s each on 16 vCPUs (AMD EPYC).", "RPBE single point on a slab in our DFT code, with a search for lower electronic states, 2 runs (80 to 91 atoms): 39 to 140 s each on 16 vCPUs (AMD EPYC, Intel Xeon).", "searches for saddles and their ends with a learned potential, and not DFT (91 atoms): 27 s on one shared H100.", "rev-vdW-DF2 force constants of an adsorbate by finite differences in our DFT code, 2 runs (91 atoms): 865 to 976 s each on 16 vCPUs (AMD EPYC)."]}